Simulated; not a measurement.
{"formula": "K4Nb2S11", "space_group": "Pca2_1", "property": "the gap and the moments in a hybrid functional", "method": {"name": "a hybrid functional, starting from the crystal as relaxed in r²SCAN+rVV10", "program": "dft", "settings": {"hybrid": "B3LYP"}, "run_in": "B3LYP", "as_run": ["The DFT code calculated the crystal as relaxed in r²SCAN+rVV10, with no atom moved, in B3LYP, which has 20% exact exchange at every range, with parameters fitted to molecules."], "in_general": "Bands and any moments are made self-consistent in the hybrid from the ground state's magnetic order, with atoms held and without spin–orbit coupling. The less a crystal screens, the more exact exchange it needs. In our tests against 125 nonmagnetic solids' measured gaps, HSE06 was mostly nearer where PBE0 gave under 5 eV, which averaged 0.5 too wide. PBE0 was nearer above. Beyond 6.5 eV both fell short. The DFT code gives the levels and the moments, and our own scripts find the band edges among them."}, "notes": ["The DFT code calculated the crystal as relaxed in r²SCAN+rVV10, with no atom moved, in B3LYP, which has 20% exact exchange at every range, with parameters fitted to molecules."], "structure": {"cell": {"a": 13.093, "b": 7.417, "c": 17.83}, "sites": [["K", "4a", 0.038, 0.2102, 0], ["K", "4a", 0.0853, 0.1824, 0.2973], ["K", "4a", 0.2121, 0.8024, 0.1504], ["K", "4a", 0.226, 0.6494, 0.8983], ["Nb", "4a", 0.0635, 0.259, 0.7453], ["Nb", "4a", 0.1211, 0.2046, 0.5562], ["S", "4a", 0.0192, 0.4737, 0.6432], ["S", "4a", 0.0221, 0.0237, 0.6498], ["S", "4a", 0.0478, 0.7609, 1.0016], ["S", "4a", 0.0608, 0.4025, 0.4502], ["S", "4a", 0.0836, 0.7463, 0.309], ["S", "4a", 0.1023, 0.5817, 0.7313], ["S", "4a", 0.1636, 0.0113, 0.8003], ["S", "4a", 0.184, 0.2559, 0.8538], ["S", "4a", 0.1904, 0.9745, 0.493], ["S", "4a", 0.2355, 0.415, 0.0725], ["S", "4a", 0.2473, 0.2347, 0.6604]], "relaxed_in": "r²SCAN+rVV10", "starting_structure": "a measured one from the Crystallography Open Database"}, "values": {"band_gap_by_B3LYP_in_eV": 2.69}, "notes_on_the_results": {"notes": ["Band gap (B3LYP): 2.69 eV, direct, at the zone-boundary point k = (0, 0.5, 0). The conduction bands are as low at a point near k = (0.22, 0.5, 0), to within 0.01 eV. r²SCAN+rVV10's own gap is 1.62 eV, and direct. Here k is in the reciprocal axes of the conventional cell."]}, "run_times": {"this_calculation": ["B3LYP single point with band energies (68 atoms, 4 k-points, bands at 7 k-points): 8.0 min on 32 vCPUs (AMD EPYC)."]}}